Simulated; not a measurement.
{"formula": "MnNiP", "space_group": "P-62m", "property": "phonon spectrum", "method": {"name": "harmonic phonons by finite displacements in r²SCAN", "program": "The DFT code for the forces and phonopy 4.13 for the interpolation, with our own scripts for the force constants and sums", "known_error": "In our tests on crystals that r²SCAN makes magnetic metals, the highest optical frequency at Γ, without any longitudinal shift, was typically 4% from the measured one and at worst 19% (12 crystals), but it gave a stable ferromagnet (hcp Co) a large imaginary mode in two programs."}, "notes": ["The force constants are from frozen waves at 6 distinct wavevectors, on a superlattice that is at least 11 Å across.", "The electrons are smeared by 0.15 eV, which weakens any anomaly that comes from the Fermi surface.", "The sums over the modes are given whether or not the crystal survives to each temperature, and leave out anharmonicity, thermal expansion, the electrons' part and the spins' part.", "The k-points can move a metal's low modes far: in our tests a denser mesh raised one by half in one metal, and made a large imaginary one real in another.", "An instability that the Fermi surface causes between the calculated wavevectors could be missed, as could a weak one to a uniform strain.", "The Debye temperature is that of a Debye spectrum with the same mean frequency, and can lie far from the usual one, which rests on the sound waves.", "The dispersion's lines are in the reciprocal axes of the conventional cell, and run from Γ up to the wave that doubles the primitive cell. A point with * is interpolated, which is least sure for the lowest branches, and can make a real mode imaginary.", "The remaining notes are on the crystal's structure and ground state.", "A non-collinear magnetic order, of which none was calculated, may be lower.", "r²SCAN can give a metal moments that are too large, or that the real one lacks, and can choose the wrong order.", "r²SCAN's large moments on Mn made several metals' volumes over 5% too large in our tests."], "structure": {"cell": {"a": 5.911, "c": 3.504}, "sites": [["Mn", "3f", 0.4011, 0, 0], ["Ni", "3g", 0.7453, 0, 0.5], ["P", "1a", 0, 0, 0], ["P", "2d", "1/3", "2/3", 0.5]], "relaxed_in": "r²SCAN", "starting_structure": "a calculated one from the Materials Project"}, "values": {"has_imaginary_modes": false, "highest_frequency_cm-1": 411, "optical_frequencies_at_gamma_cm-1": [152, 152, 157, 164, 164, 166, 166, 183, 189, 194, 194, 217, 217, 225, 254, 271, 290, 321, 321, 358, 359, 359, 379, 379], "frequencies_at_zone_boundary_cm-1": {"M": [95, 105, 106, 112, 140, 156, 158, 164, 176, 181, 187, 193, 197, 208, 211, 212, 224, 239, 275, 283, 326, 328, 356, 357, 365, 365, 373], "L": [115, 121, 139, 148, 149, 152, 158, 167, 169, 173, 176, 189, 190, 193, 216, 235, 244, 246, 280, 282, 312, 326, 351, 358, 375, 389, 408], "A": [136, 136, 136, 136, 141, 160, 160, 164, 164, 170, 190, 190, 199, 205, 210, 210, 225, 242, 299, 308, 308, 316, 356, 356, 389, 389, 405]}, "dispersion_cm-1": {"(ζ, 0, 0)": {"ζ = 0": [0, 0, 0, 152, 152, 157, 164, 164, 166, 166, 183, 189, 194, 194, 217, 217, 225, 254, 271, 290, 321, 321, 358, 359, 359, 379, 379], "ζ = 1/4*": [55, 57, 97, 132, 149, 150, 160, 161, 166, 176, 184, 191, 199, 202, 214, 216, 224, 257, 264, 288, 323, 324, 358, 358, 363, 373, 375], "ζ = 1/2": [95, 105, 106, 112, 140, 156, 158, 164, 176, 181, 187, 193, 197, 208, 211, 212, 224, 239, 275, 283, 326, 328, 356, 357, 365, 365, 373]}, "(ζ, ζ, 0)": {"ζ = 0": [0, 0, 0, 152, 152, 157, 164, 164, 166, 166, 183, 189, 194, 194, 217, 217, 225, 254, 271, 290, 321, 321, 358, 359, 359, 379, 379], "ζ = 1/3*": [104, 116, 118, 118, 126, 126, 164, 164, 186, 192, 192, 198, 198, 204, 207, 218, 218, 230, 279, 279, 327, 327, 356, 357, 364, 364, 372], "ζ = 1/2": [95, 105, 106, 112, 140, 156, 158, 164, 176, 181, 187, 193, 197, 208, 211, 212, 224, 239, 275, 283, 326, 328, 356, 357, 365, 365, 373]}, "(0, 0, ζ)": {"ζ = 0": [0, 0, 0, 152, 152, 157, 164, 164, 166, 166, 183, 189, 194, 194, 217, 217, 225, 254, 271, 290, 321, 321, 358, 359, 359, 379, 379], "ζ = 1/4": [81, 81, 127, 141, 141, 147, 169, 169, 175, 175, 180, 195, 195, 207, 207, 209, 213, 263, 291, 295, 315, 315, 360, 360, 382, 383, 383], "ζ = 1/2": [136, 136, 136, 136, 141, 160, 160, 164, 164, 170, 190, 190, 199, 205, 210, 210, 225, 242, 299, 308, 308, 316, 356, 356, 389, 389, 405]}}, "density_of_states": {"bin_width_cm-1": 25, "percent_of_modes": [0, 0, 1, 2, 6, 11, 13, 16, 11, 6, 2, 6, 7, 1, 12, 6, 1]}, "mean_frequency_cm-1": 229, "mean_frequency_by_element_cm-1": {"Mn": 183, "Ni": 195, "P": 307}, "debye_temperature_of_the_mean_frequency_K": 438, "widest_gap_cm-1": 16, "branch_groups": [{"branches": 22, "range_cm-1": [0, 328], "kinetic_energy_percent": {"Mn": 40, "Ni": 38, "P": 22}}, {"branches": 5, "range_cm-1": [344, 411], "kinetic_energy_percent": {"P": 83, "Ni": 14}}], "zero_point_energy_meV_per_atom": 42.5, "vibrational_free_energy_meV_per_atom": {"50 K": 42, "100 K": 41, "200 K": 28, "298 K": 6, "600 K": -103, "1000 K": -307}, "vibrational_entropy_J_per_K_mol_atoms": {"50 K": 1.2, "100 K": 6.3, "200 K": 17.4, "298 K": 25.9, "600 K": 42.3, "1000 K": 54.8}, "isochoric_heat_capacity_J_per_K_mol_atoms": {"50 K": 3.6, "100 K": 11.8, "200 K": 19.7, "298 K": 22.3, "600 K": 24.2, "1000 K": 24.7}, "isochoric_specific_heat_at_298_K_J_per_g_K": 0.463, "mean_on_site_force_constant_N_per_m": {"Mn": 119, "Ni": 147, "P": 184}, "rms_displacement_along_one_axis_at_298_K_Å": {"Mn": 0.076, "Ni": 0.071, "P": 0.068}, "rms_displacement_along_one_axis_at_0_K_Å": {"Mn": 0.043, "Ni": 0.041, "P": 0.045}, "rms_displacement_by_axis_at_298_K_Å": {"Mn": {"c": 0.072, "perpendicular to c": 0.077}, "Ni": {"c": 0.078, "perpendicular to c": 0.068}, "P": {"c": 0.069, "perpendicular to c": 0.067}}}, "ground_state": {"method": "r²SCAN", "program": "dft", "energy_above_hull_meV_per_atom": 0, "magnetic_order": "antiferromagnetic"}, "notes_on_the_results": {"notes": ["The zone's boundary is listed only where a wave doubles the cell. The softest mode there has 58% of its kinetic energy on Mn, 28% on Ni and 13% on P, and moves the atoms mostly perpendicular to c. Mn moves furthest.", "The forces are those of its calculated antiferromagnetic order at 0 K."]}, "run_times": {"this_property": ["r²SCAN single point, 40 runs (spin-polarised): from 46 s (18 atoms, 800 k-points) to 9.8 min (36 atoms, 400 k-points) on 16 vCPUs (AMD EPYC), summing to 4.2 h.", "phonopy, phonon spectrum and thermal properties from given force constants (9 atoms): 1 s on 4 vCPUs (Intel Xeon).", "phonopy, phonon density of states from given force constants (9 atoms): 1 s on 4 vCPUs (Intel Xeon).", "phonopy, phonon dispersion from given force constants (9 atoms): 1 s on 4 vCPUs (Intel Xeon).", "Together these used 68 vCPU-hours."]}}